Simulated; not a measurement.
{"formula": "PbHfO3", "space_group": "Pbam", "property": "relaxed structure and ground state", "method": {"name": "vdW-DF2", "program": "VASP 6.6.1", "in_general": "The crystal is relaxed with density functional theory in VASP, a plane-wave PAW code, using vdW-DF2, a nonlocal van der Waals functional, with spin. DFT starts from a learned potential's guess (PET-MAD or PET-OMat) where that lies near the starting structure, and from the starting structure too where the guess goes far. A few collinear magnetic orders are tried wherever a moment survives, and the relaxation keeps the starting symmetry unless such an order lowers it. All this is at 0 K, for perfectly ordered crystals, without zero-point energy, spin–orbit coupling or a Hubbard U. VASP gives the energies, forces and stresses, and our own optimiser moves the atoms and the cell, with the stress corrected for the finite cutoff.", "caveats": ["Spin–orbit coupling, which is left out, may narrow this gap. In our tests on 186 insulators with lead, pooled over methods from PBE and r²SCAN to hybrids and G₀W₀, it took 0.3 eV off the gap in the median, and up to 1.4."]}, "structure": {"cell": {"a": 5.993, "b": 11.979, "c": 8.392}, "sites": [["Pb", "4g", 0.2145, 0.1295, 0], ["Pb", "4h", 0.2133, 0.1233, 0.5], ["Hf", "8i", 0.2434, 0.3757, 0.2504], ["O", "4e", 0, 0, 0.292], ["O", "4f", 0, 0.5, 0.2733], ["O", "4g", 0.2155, 0.9042, 0], ["O", "4h", 0.2361, 0.8448, 0.5], ["O", "8i", 0.0208, 0.2426, 0.2193]], "relaxed_in": "vdW-DF2", "starting_structure": "a measured one from the Crystallography Open Database", "before_relaxation": {"space_group": "Pbam", "cell": {"a": 5.84, "b": 11.706, "c": 8.175}, "sites": [["Pb", "4g", 0.2072, 0.1298, 0], ["Pb", "4h", 0.2114, 0.1232, 0.5], ["Hf", "8i", 0.2421, 0.3745, 0.2545], ["O", "4e", 0, 0, 0.2932], ["O", "4f", 0, 0.5, 0.265], ["O", "4g", 0.1996, 0.9017, 0], ["O", "4h", 0.2329, 0.8439, 0.5], ["O", "8i", 0.028, 0.241, 0.219]]}}, "values": {"volume_Å3_per_atom": 15.06, "density_g_per_cm3": 9.56, "formation_energy_eV_per_atom": -2.847, "band_gap_eV": 2.68, "least_direct_gap_eV": 2.7, "magnetic_order": "none"}, "measured": ["Measured at an unlisted temperature: a = 5.840 Å, b = 11.706 Å and c = 8.175 Å (Philosophical Magazine, Part A 79, 847, 1999; COD 1521291). The relaxed volume is 7.8% larger. In the measured cell, the relaxed fractional coordinates put every atom within 0.10 Å of its measured place."], "notes_on_the_results": {"notes": ["Relaxed PbHfO₃: space group Pbam, 40 atoms in the primitive cell, 15.06 Å³ per atom, 9.56 g/cm³", "Neighbours: Pb1 has 6 O at 2.56 to 3.02 Å [4 more O at 3.17 to 3.25 Å]. Pb2 has 8 O at 2.62 to 2.99 Å [4 more O at 3.32 to 3.40 Å]. Hf has 6 O at 2.09 to 2.20 Å [HfO₆ octahedron, angles 84 to 96°]. O1, O3 and O4 have 2 Hf at 2.13 to 2.17 Å (157 to 161° apart) and 2 Pb at 2.61 to 2.72 Å. O2 has 2 Hf at 2.09 Å (169° apart) and 2 Pb at 2.96 Å. O5 has 2 Hf at 2.10 and 2.20 Å (163° apart) and 3 Pb (1 at 2.56, 1 at 2.99 and 1 at 3.02 Å). The shortest Pb–Hf distance is 3.51 Å and Pb–Pb 3.91 Å.", "Formation energy: −2.847 eV per atom, from fcc Pb (space group Fm-3m), hcp Hf (space group P6_3/mmc) and O₂ molecules.", "Magnetism: no moments survive from a start with parallel spins.", "Band gap (vdW-DF2): 2.68 eV, indirect, from the zone-boundary point k = (0.5, 0, 0) to Γ. The least direct gap is 2.70 eV, at Γ. Spin–orbit coupling, which is left out, may narrow this gap. In our tests on 186 insulators with lead, pooled over methods from PBE and r²SCAN to hybrids and G₀W₀, it took 0.3 eV off the gap in the median, and up to 1.4. Here k is in the reciprocal axes of the conventional cell."]}, "run_times": {"this_calculation": ["The learned potential PET-MAD, first guess at the structure, which DFT may not use (40 atoms): 22 s on 4 vCPUs (AMD EPYC).", "VASP, vdW-DF2 single point, 2 runs (40 atoms): 6.0 min (36 k-points) and 19 min (12 k-points, spin-polarised, light settings) on 32 vCPUs (AMD EPYC).", "The learned potential PET-OMat, finite-difference Hessian to precondition DFT's relaxation (40 atoms): 14 s on 4 vCPUs (AMD EPYC).", "VASP, vdW-DF2 relaxation (40 atoms, 12 k-points, 7 steps): 28 min on 32 vCPUs (AMD EPYC).", "VASP, vdW-DF2 single point with band energies (40 atoms, 16 k-points, bands at 62 k-points): 35 min on 32 vCPUs (AMD EPYC).", "Together these used 47 vCPU-hours."]}}